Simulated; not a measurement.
{"formula": "Sr2BiPtO6", "space_group": "C2/m", "property": "electric field gradients and quadrupole couplings", "method": {"name": "r²SCAN", "program": "dft", "known_error": "In our tests on 74 crystals, none a known magnet or with a U, 83 quadrupole couplings lay typically 10% from the measured ones, but small ones can be far off, and in four salts with nearly degenerate d orbitals Fe's Mössbauer splittings were mostly 1.6 to 3 times too large."}, "notes": ["The gradients are for atoms at rest. Vzz is the tensor's principal value of largest size. A coupling is the size of eQVzz/h, for the isotope's tabulated quadrupole moment Q (Stone, IAEA, INDC(NDS)-0833, 2021, and for Bi arXiv:2503.19488). A site's number counts its element's sites in the structure's order. The gradients are calculated with harder PAW data than usual, which can change the gradients at elements other than Bi by about a tenth.", "Spin–orbit coupling is left out, which can move the gradients at and beside Bi and Pt. In our tests it moved some heavy elements' by next to nothing, and Bi's in Bi₂Se₃ by over half.", "The gradients are those of the magnetic state, whose order, uneven filling of the orbitals or slight distortion can give a site a gradient or an asymmetry that the structure's symmetry forbids. Where it makes a site's atoms differ, the largest is given. An NQR line leaves out the hyperfine field of that order, which would split it.", "The remaining notes are on the crystal's structure and ground state.", "With spin–orbit coupling a gap in r²SCAN is usually too narrow, so it needn't be nearer the real one than the gap without.", "The magnetic orders were compared without spin–orbit coupling, which is strong on Pt, and can change which is lowest.", "r²SCAN can choose the wrong magnetic order, or give one to a crystal that really has none."], "caution": "The crystal's structure or ground state is in some doubt; see the notes after the results.", "values": {"sites": {"Sr": {"Vzz_1e21_V_per_m2": -7.49, "asymmetry": 0.52, "isotope": "87Sr", "quadrupole_coupling_size_MHz": 55.3, "highest_NQR_line_MHz": 9.01}, "Bi": {"Vzz_1e21_V_per_m2": -42.6, "asymmetry": 0.02, "Vzz_axis": "towards a neighbouring O", "isotope": "209Bi", "quadrupole_coupling_size_MHz": 435, "highest_NQR_line_MHz": 72.5}, "Pt": {"Vzz_1e21_V_per_m2": null}, "O1": {"Vzz_1e21_V_per_m2": 12.8, "asymmetry": 0.17, "isotope": "17O", "quadrupole_coupling_size_MHz": 7.92, "highest_NQR_line_MHz": 2.36}, "O2": {"Vzz_1e21_V_per_m2": 8.46, "asymmetry": 0.55, "isotope": "17O", "quadrupole_coupling_size_MHz": 5.24, "highest_NQR_line_MHz": 1.49}}}, "structure": {"cell": {"a": 11.407, "b": 5.572, "c": 5.001, "beta": 109.95}, "sites": [["Sr", "4i", 0.2662, 0, 0.7908], ["Bi", "2a", 0, 0, 0], ["Pt", "2d", 0, 0.5, 0.5], ["O", "4i", 0.1816, 0, 0.2711], ["O", "8j", 0.0794, 0.2601, 0.7868]], "relaxed_in": "r²SCAN", "starting_structure": "a calculated one from the Alexandria database"}, "ground_state": {"method": "r²SCAN", "program": "dft", "energy_above_hull_meV_per_atom": 61, "magnetic_order": "antiferromagnetic"}, "notes_on_the_results": {"notes": ["In 10²¹ V/m², Vzz comes out as +11.1 (asymmetry 0.59) at Pt. That isn't given as a value, since it's what is left of large parts that cancel, on which our codes have disagreed.", "By Löwdin's projections, Bi's p orbital along the axis of Vzz holds 0.56 electrons, and the two across it 0.56 each on average. These counts move charge from anions to cations, so they compare only between sites with like neighbours, and to about 0.03 electron. In our tests an imbalance of under 0.2 electron followed the gradient poorly.", "The remaining notes are on the crystal's structure and ground state.", "Without a U, the gap in r²SCAN of a compound with moments on an open d shell can be several times too narrow."]}, "run_times": {"this_property": ["r²SCAN single point with electric field gradients (20 atoms, 140 k-points, spin-polarised, 800 eV cutoff): 55 s on 16 vCPUs (AMD EPYC).", "r²SCAN single point (20 atoms, 140 k-points, spin-polarised): 40 s on 16 vCPUs (AMD EPYC).", "Together these used 25 vCPU-minutes."]}}